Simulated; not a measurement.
{"formula": "Mg2AlB6", "space_group": "Pbam", "property": "relaxed structure and formation energy", "method": {"name": "r²SCAN", "program": "dft", "known_error": "On alloys and other crystals with few anions or none in our tests, it missed measured formation enthalpies by 0.05 eV per atom and volumes by 1.5% on average. Its competing phases and elements may have used any of our builds. Put on one zero, their energies agreed within 0.13 meV per atom in nine of ten, but about one magnetic run in fifty ended in another state."}, "notes": ["A learned potential took the relaxation's first steps, and DFT finished it. No distortion of lower symmetry was looked for, except any that an order of spins or orbitals brings, so the crystal may be unstable against one.", "The hull is built from a list of measured and predicted phases of these elements, in the same method. Most of those were relaxed by a learned potential and then loosely by DFT, which in a few left the potential's cell as it was.", "The states at the Fermi level are averaged over about 0.1 eV.", "A label such as Mg1 counts that element's sites, in the structure's order.", "The formation energy is relative to hcp Mg, fcc Al and α-rhombohedral B.", "Our list of phases has no other structure of this formula, so none was compared."], "structure": {"cell": {"a": 8.918, "b": 11.181, "c": 3.368}, "sites": [["Mg", "4g", 0.0546, 0.1241, 0], ["Mg", "4g", 0.183, 0.4143, 0], ["Al", "4g", 0.1399, 0.6792, 0], ["B", "4h", 0.0218, 0.2874, 0.5], ["B", "4h", 0.0525, 0.5639, 0.5], ["B", "4h", 0.1005, 0.9723, 0.5], ["B", "4h", 0.13, 0.8192, 0.5], ["B", "4h", 0.2035, 0.2383, 0.5], ["B", "4h", 0.2454, 0.0779, 0.5]], "relaxed_in": "r²SCAN", "before_relaxation": {"source": "a calculated one from the Open Quantum Materials Database", "space_group": "Pbam", "cell": {"a": 8.921, "b": 11.186, "c": 3.37}, "sites": [["Mg", "4g", 0.0543, 0.1238, 0], ["Mg", "4g", 0.1831, 0.4139, 0], ["Al", "4g", 0.14, 0.6794, 0], ["B", "4h", 0.0217, 0.2876, 0.5], ["B", "4h", 0.0528, 0.564, 0.5], ["B", "4h", 0.1, 0.9724, 0.5], ["B", "4h", 0.1299, 0.8193, 0.5], ["B", "4h", 0.2032, 0.2382, 0.5], ["B", "4h", 0.2453, 0.0778, 0.5]]}}, "values": {"formation_energy_eV_per_atom": -0.168, "energy_above_hull_meV_per_atom": 14, "cohesive_energy_eV_per_atom": 5.07, "band_gap_eV": 0.0, "states_at_fermi_level_per_eV_per_atom": 0.13, "unenhanced_sommerfeld_coefficient_mJ_per_K2_per_mol_of_atoms": 0.3, "density_g_per_cm3": 2.78, "volume_Å3_per_atom": 9.33, "magnetic_order": "none", "dimensions_of_bonding": 3, "is_polar": false, "nearest_neighbours_Å": {"B–B": 1.71, "Al–B": 2.25, "Mg–B": 2.43}, "neighbours": {"Mg1": "12 B at 2.43 to 2.50 Å, 2 Al at 2.79 and 2.80 Å and 1 Mg at 2.94 Å", "Mg2": "14 B at 2.57 to 2.70 Å and 3 Al (1 at 2.99, 1 at 3.06 and 1 at 3.07 Å)", "Al": "10 B at 2.25 to 2.30 Å and 5 Mg at 2.79 to 3.07 Å", "B1, B2, B4 and B5": "3 B at 1.71 to 1.83 Å, 2 Al at 2.25 to 2.30 Å and 4 Mg at 2.44 to 2.70 Å", "B3": "3 B (1 at 1.73, 1 at 1.75 and 1 at 1.90 Å) and 6 Mg (4 at 2.43 and 2 at 2.64 Å)", "B6": "3 B (1 at 1.75, 1 at 1.81 and 1 at 1.83 Å), 2 Al at 2.27 Å and 4 Mg (2 at 2.45 and 2 at 2.57 Å)"}, "shortest_distances_of_other_pairs_Å": {"Al–Al": 3.37}, "lowest_mixture_of_other_formulas": [{"formula": "Mg4AlB10", "space_group": "P6/mmm", "share_of_atoms": 0.556, "formation_energy_eV_per_atom": -0.182, "structure_is_from": "the Materials Project"}, {"formula": "MgAlB4", "space_group": "P6/mmm", "share_of_atoms": 0.444, "formation_energy_eV_per_atom": -0.182, "structure_is_from": "the Materials Project"}], "energy_above_that_mixture_meV_per_atom": 14}, "notes_on_the_results": {"notes": ["The relaxed crystal is itself among the listed phases, one from OQMD.", "No moments survive from a start with parallel spins."]}, "run_times": {"relaxation_and_ground_state": ["The learned potential PET-MAD, first guess at the structure, which DFT may not use (36 atoms): 10 s on 4 vCPUs (AMD EPYC).", "r²SCAN single point (36 atoms, 32 k-points, spin-polarised): 23 s on 4 vCPUs (AMD EPYC).", "r²SCAN single point, 3 runs (36 atoms): from 6 s (96 k-points, light settings) to 13 s (264 k-points) on 16 vCPUs (AMD EPYC), summing to 29 s.", "r²SCAN relaxation (36 atoms, 144 k-points, 6 steps): 15 s on 16 vCPUs (AMD EPYC).", "r²SCAN single point with band energies (36 atoms, 144 k-points, bands at 156 k-points): 16 s on 16 vCPUs (AMD EPYC).", "Together these used 18 vCPU-minutes."]}}